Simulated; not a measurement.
{"formula": "Na3YCl6", "space_group": "P2_1/c", "property": "lattice thermal conductivity", "of": {"temperature_K": 300}, "method": {"name": "the phonons' Boltzmann equation with three-phonon, four-phonon and isotope scattering, and wave-like tunnelling between branches, on forces from r²SCAN+rVV10", "program": "The DFT code, phono3py 4.13 and FourPhonon 1.3, with our own scripts for the force constants", "known_error": "In our tests near 300 K, some in PBEsol, crystals that were too anharmonic for this method or had imaginary modes came out at 0.3 to 4 times the measured value."}, "notes": ["An element's sites are numbered in the order in which the structure lists them.", "Wavevectors q are in the reciprocal axes of the conventional cell.", "The remaining notes are on the crystal's structure and ground state.", "The gap of a halide in r²SCAN+rVV10 is typically 25 to 35% too narrow, by our tests."], "caution": "Some of these results are doubtful; see the notes after them.", "values": {"conductivity_W_per_m_K": null}, "structure": {"cell": {"a": 6.705, "b": 7.228, "c": 11.946, "beta": 122.89}, "sites": [["Na", "2a", 0, 0, 0], ["Na", "4e", 0.2081, 0.0877, 0.7419], ["Y", "2d", 0.5, 0, 0.5], ["Cl", "4e", 0.1112, 0.1802, 0.4311], ["Cl", "4e", 0.2514, 0.6915, 0.4204], ["Cl", "4e", 0.4051, 0.063, 0.2575]], "relaxed_in": "r²SCAN+rVV10", "starting_structure": "a measured one from the Crystallography Open Database"}, "ground_state": {"method": "r²SCAN+rVV10", "program": "dft", "energy_above_hull_meV_per_atom": 5, "magnetic_order": "none"}, "notes_on_the_results": {"notes": ["The conductivity isn't settled, since at 300 K the calculated widths of its phonons are on average 23.5% of their frequencies, counting none as over 100%, and we trust this perturbation theory only up to 8%. Without four-phonon scattering, whose calculated rates are unsure once they are so high, the mean width would be 14.0%. The fitted force constants give no imaginary phonon.", "The solution itself came to 0.49 W/(m K), as a mean over directions. That and the figures below may be far off, and count as no values. In our tests, crystals that were too anharmonic mostly came out at 0.4 to 0.9 times their measured conductivities, but CuI at 4 times. The force constants were fitted to the forces in 70 randomly displaced supercells, with Born charges found by perturbation theory with r²SCAN.", "By direction, the solution came to 0.45 W/(m K) along a, 0.52 along b and 0.49 along c.", "The heat capacity is 1.62 MJ/(m³ K). In displacements as large as classical thermal motion's, the cubic forces are 26% of the harmonic ones. The strongest bonds set that figure, which says little of a loosely held atom. Over all the modes, most of which carry little heat, the phonons' widths are on average 23.5% of their frequencies, and would be 14.0% without four-phonon scattering. Four-phonon collisions make 34% of the scattering of those that carry the heat.", "Half of the heat is carried by phonons below 64 cm⁻¹, and nine tenths below 271, in a spectrum that reaches 316. Half is carried by free paths of over 0.55 nm, in modes that hold 3.4% of the heat capacity. Half is carried by phonons that are faster than 1.4 km/s, and half by those that live longer than 0.43 ps. These medians follow whichever modes still carry the heat, so more scattering can raise them.", "By frequency, in steps of 50 cm⁻¹ from zero, the shares of the heat are 45, 13, 12, 4, 9 and 14%, with 2% above 300. By branch, counted from the lowest at each wavevector, the first 6 carry 15, 17, 4, 8, 2 and 1%, and the other 54 together 54%.", "These are the 8 modes with the largest shares of the heat on this mesh of 315 wavevectors, each with its number of equivalent wavevectors, its frequency, speed and lifetime, and their joint share: branch 1 at q = (0, 0, 1/5), ×2, 12 cm⁻¹, 2.0 km/s, 19 ps, 5.6%; branch 4 at q = (0, 1/7, 0), ×2, 30 cm⁻¹, 4.3 km/s, 2.6 ps, 4.1%; branch 2 at q = (0, 1/7, 1/5), ×4, 22 cm⁻¹, 2.1 km/s, 4.9 ps, 2.9%; branch 2 at q = (1/9, 1/7, −1/5), ×4, 19 cm⁻¹, 2.1 km/s, 3.5 ps, 1.9%; branch 3 at q = (0, 0, 1/5), ×2, 26 cm⁻¹, 3.8 km/s, 1.6 ps, 1.6%; branch 2 at q = (0, 1/7, 0), ×2, 16 cm⁻¹, 2.3 km/s, 3.7 ps, 1.6%; branch 2 at q = (0, 0, 1/5), ×2, 13 cm⁻¹, 1.9 km/s, 5.7 ps, 1.6%; branch 2 at q = (1/9, 1/7, 0), ×4, 20 cm⁻¹, 2.3 km/s, 2.1 ps, 1.4%. The modes nearest Γ also stand for the longer waves that the mesh misses, so their shares, and those of the lowest frequencies, depend on the mesh. The four-phonon rates are sampled at random, so the lifetime and share of a mode that is scattered mostly that way can be far off.", "It would be 19% higher without four-phonon scattering, the same with one isotope of each element, and the same by relaxation times, which treat every collision as resisting the flow. Tunnelling between modes gives 73% of it, or 0.36 W/(m K), which is left out of the shares of the heat above. Our own correction for the longest sound waves, which phono3py's mesh samples poorly, gives 3% of the conductivity. In grains of 100 nm, whose walls scatter every phonon, it is 0.48 W/(m K), or 98% as much. That includes 0.36 W/(m K) of tunnelling, which was calculated again with the walls' scattering added to the modes' widths. Of the heat in those grains, tunnelling aside, half is carried below 73 cm⁻¹ and nine tenths below 272, and the lowest three branches carry 34%. With tunnelling, the conductivity within such a grain is 0.45 W/(m K) along a, 0.51 along b and 0.48 along c. Tunnelling isn't calculated again for the mean values without four-phonon scattering and with one isotope of each element, but is held at 0.36 W/(m K).", "By the fitted force constants, the lowest optical mode at Γ is 18 cm⁻¹, with 68% of its kinetic energy on Cl (39% on Cl1 and 28% on Cl2), 20% on Na (17% on Na2) and 12% on Y; and the lowest mode of the waves that double the cell, at q = (1/2, 0, 0), is 27 cm⁻¹, with 76% of its kinetic energy on Cl (56% on Cl1 and 13% on Cl2) and 24% on Na (20% on Na2). Under 40 cm⁻¹ the fit can be off by tens of cm⁻¹, and can hide a weak instability. A mode can be low because its atoms are heavy, so these shares needn't show which atom is held most loosely.", "At 300 K its phonons are strongly damped. Heat then also shifts their frequencies, which is left out, and can change the value by a third or more.", "A separate calculation of its harmonic spectrum, by frozen waves, found no imaginary mode at its own wavevectors."]}, "run_times": {"this_property": ["Drawing of randomly displaced supercells: 2 s on 4 vCPUs (AMD EPYC).", "r²SCAN+rVV10 single point, 74 runs: from 6 s (60 atoms, 2 k-points) to 27 s (100 atoms, 6 k-points) on 16 vCPUs (AMD EPYC), summing to 15 min.", "r²SCAN DFPT permittivity and Born charges with their ground state (20 atoms, 24 k-points, further k-points of its own for the field's response): 14 s on 16 vCPUs (AMD EPYC).", "phono3py and FourPhonon, phonon Boltzmann transport with three-phonon scattering and randomly sampled four-phonon processes, after a fit of force constants to given forces (20 atoms, 315 three-phonon q-points): 6.2 min on 16 vCPUs (AMD EPYC).", "Together these used 5.7 vCPU-hours."]}}